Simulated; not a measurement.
{"formula": "Cu2CdTe3O8Cl2", "space_group": "P2/c", "property": "band gap", "method": {"name": "HSE06, without phonons or spin–orbit coupling, but for the values that name the coupling", "program": "dft", "known_error": "In our tests on nine magnetic oxides of copper, HSE06's gap was always wider than the measured one, by 1.4 eV on average."}, "notes": ["Excitations within a partly filled d shell can absorb light far below this gap.", "That is with the moments along c, and is only an estimate, since a magnet's band edges may be other states in the two methods.", "The remaining notes are on the crystal's structure and ground state.", "r²SCAN binds monovalent Cu in oxides too weakly against divalent Cu and the metal, by about 0.1 eV for each Cu atom in our test against measurement. So it makes Cu₂O unstable against CuO and Cu, though the real one is stable. r²SCAN binds monovalent Cu in halides too weakly against divalent Cu and the metal, by 0.3 to 0.5 eV for each Cu atom in our tests against measurement. So it makes the real CuCl, CuBr and CuI unstable, and halides with less Cu too stable.", "r²SCAN+rVV10 can choose the wrong magnetic order, or give one to a crystal that really has none."], "values": {"band_gap_eV": 3.89, "gap_type": "direct", "valence_top_at": "Γ", "conduction_bottom_at": "Γ", "least_direct_gap_eV": 3.89, "band_gap_with_spin_orbit_eV": 3.88, "sizes_of_the_largest_moments_within_atomic_spheres_μB": {"Cu": 0.74}}, "structure": {"cell": {"a": 8.503, "b": 7.907, "c": 7.932, "beta": 100.19}, "sites": [["Cu", "4g", 0.3563, 0.0973, 0.4134], ["Cd", "2e", 0, 0.8342, 0.25], ["Te", "2e", 0, 0.2524, 0.25], ["Te", "4g", 0.3379, 0.3308, 0.0679], ["Cl", "4g", 0.2568, 0.2985, 0.6847], ["O", "4g", 0.118, 0.2605, 0.0301], ["O", "4g", 0.1308, 0.0774, 0.3566], ["O", "4g", 0.3527, 0.319, 0.3097], ["O", "4g", 0.4121, 0.1058, 0.0488]], "relaxed_in": "r²SCAN+rVV10", "starting_structure": "a calculated one from the Materials Cloud three-dimensional crystals database, as copied in the data set Massive Atomic Diversity"}, "ground_state": {"method": "r²SCAN+rVV10", "program": "dft", "energy_above_hull_meV_per_atom": 7, "band_gap_eV": 1.67, "band_gap_with_spin_orbit_eV": 1.66, "magnetic_order": "antiferromagnetic"}, "notes_on_the_results": {"notes": ["The gap with spin–orbit coupling is HSE06's, less the 0.01 eV that the coupling takes from the gap in r²SCAN+rVV10 on this structure."]}, "run_times": {"this_property": ["HSE06 single point with band energies (32 atoms, 16 k-points, bands at 4 k-points, spin-polarised): 71 s on 32 vCPUs (AMD EPYC)."]}}